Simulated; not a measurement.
{"subject": "Segregation of H to the coincidence interface of Mo(110) with Ti-terminated TiN(111)", "series": ["Guests at the coincidence interface of Mo(110) with Ti-terminated TiN(111), in which the guest changes", "H at the interfaces of Mo (bcc), in which the other material or the faces that meet changes"], "method": "Plane-wave PAW r²SCAN, at a cutoff of 510 eV, with no spin–orbit coupling, zero-point energy or entropy. The periodic cell has 175 sites and one guest for every 0.98 nm² of the interface, 7.7 Å from its images. Its size is fixed, and its second interface, whose atoms are held, is 13.5 Å away across the Mo. The learned potential PET-MAD proposed forms at the interface from 104 starts. r²SCAN relaxed 12 of those forms, mostly the likeliest to be lowest. The perfect crystal, in a cell of 128 sites, was searched likewise. The starts had the guest both on sites and in holes, and an atom that it replaces goes to the perfect crystal. A guest beside a vacancy wasn't tried, and a large one may lie lower there. Nor was it tried on the sites of the TiN or inside that, where it may lie lower. Relaxations ran to 0.015 eV/Å, looser than the program's default, on 4 k-points with a Gaussian smearing of 0.25 eV. Each energy is a single point on 24 k-points, at a smearing of 0.15 eV, with a search for lower electronic states, extrapolated to no smearing. In those the program solves a few k-points and interpolates to the rest, which isn't its default, and the search's trials take a coarser mesh. The other cells' meshes are about as dense. The other methods are such single points on r²SCAN's lowest structures, scaled to their own volume of Mo: PBEsol (480 eV, lengths × 0.9932) and RPBE (480 eV, lengths × 1.008). Neighbours are an element's atoms up to 1.25 times as far as its nearest. A segregation energy is a form's energy less that of the guest's lowest form in the perfect crystal, so a negative one means that the interface binds it. Whether the guest would dissolve or precipitate isn't tested.", "known_errors": "In our tests on 6 cases at interfaces, twice the area moved the lowest segregation energy by 0.04 eV on average (8% of the mean size, and at most 0.11 eV), and the change in the work of separation by 0.07 eV on average (8% of the mean size, and at most 0.18 eV). Harder searches on other potentials found a form over 0.05 eV lower, in the bulk or at the interface, in none of 20 random cases, and on the faces in 4 of 20. None of those tests had a compound wire or SiO2. ", "lab_check": "Too few measurements could be compared to pass or fail our segregation energies at interfaces. Against the only one, a loosely measured enthalpy at Al's interface with Al₂O₃, r²SCAN bound the guest too weakly, by 57% of the measured size.", "clean_interface": {"method": "r²SCAN", "surface_cells_of_wire_and_partner": [14, 13], "angle_between_their_shortest_lattice_vectors_deg": 0.8, "wire_strain_percent": 0, "partner_principal_strains_percent": [0.2, -2.7], "wire_thickness_A": 13.5, "partner_thickness_A": 9.7, "wire_atoms_in_a_full_layer": 14, "wire_atoms_added_at_the_interface": 0, "wires_outer_layers": [{"atoms": 14, "spacing_from_the_partners_first_layer_A": 2.35}], "pairs_across_the_interface": {"Mo-N": {"shortest_A": 3.59}, "Mo-Ti": {"shortest_A": 2.71, "within_3.77_A": {"pairs_per_nm2": 51.9, "mean_A": 3.07}}}, "work_of_separation_J_m2": 5.09, "work_of_parting_one_layer_within_the_wire_J_m2": 6.05, "found_by": "learned potentials' searches over translations and the number of the wire's atoms, with the lowest forms relaxed in r²SCAN. The orientation and termination were chosen, and the interface was kept sharp."}, "in_the_perfect_crystal": [{"form": "interstitial", "r²SCAN": {"nearest_site_of_the_clean_cell_A": 1.76, "guest_to_neighbours_A": {"Mo": [1.83, 1.83, 1.83, 1.83]}, "guest_Voronoi_volume_A3": 8.8, "largest_move_of_the_host_A": 0.07, "guest_Bader_charge_e": -0.56}}], "at_the_interface": [{"form": "interstitial, 0.2 Å from the plane, towards the TiN", "such_places_per_nm2": 1.02, "r²SCAN": {"nearest_site_of_the_clean_cell_A": 1.96, "guest_to_neighbours_A": {"Ti": [1.98, 1.99, 2.07], "Mo": [1.99, 2.0]}, "guest_Voronoi_volume_A3": 9.2, "largest_move_of_the_host_A": 0.04, "guest_Bader_charge_e": -0.65, "segregation_energy_eV": -1.05}}, {"form": "interstitial, 0.2 Å from the plane, towards the TiN", "such_places_per_nm2": 1.02, "r²SCAN": {"nearest_site_of_the_clean_cell_A": 1.86, "guest_to_neighbours_A": {"Mo": [1.94, 2.08], "Ti": [1.99, 2.0, 2.03]}, "guest_Voronoi_volume_A3": 9.2, "largest_move_of_the_host_A": 0.09, "guest_Bader_charge_e": -0.66, "segregation_energy_eV": -1.02}}, {"form": "interstitial, 0.2 Å from the plane, towards the TiN", "such_places_per_nm2": 1.02, "r²SCAN": {"nearest_site_of_the_clean_cell_A": 1.83, "guest_to_neighbours_A": {"Mo": [1.93, 2.05], "Ti": [1.95, 1.96, 2.15]}, "guest_Voronoi_volume_A3": 9.3, "largest_move_of_the_host_A": 0.11, "guest_Bader_charge_e": -0.66, "segregation_energy_eV": -1.01}}, {"form": "interstitial, on the plane", "such_places_per_nm2": 1.02, "r²SCAN": {"nearest_site_of_the_clean_cell_A": 1.89, "guest_to_neighbours_A": {"Mo": [1.93, 2.03, 2.03], "Ti": [2.02, 2.12, 2.45], "N": [2.52]}, "guest_Voronoi_volume_A3": 9.0, "largest_move_of_the_host_A": 0.05, "guest_Bader_charge_e": -0.58, "segregation_energy_eV": -0.93}}, {"form": "interstitial, 0.4 Å from the plane, towards the TiN", "such_places_per_nm2": 1.02, "r²SCAN": {"nearest_site_of_the_clean_cell_A": 1.77, "guest_to_neighbours_A": {"Mo": [1.83], "Ti": [1.88, 1.91, 1.94]}, "guest_Voronoi_volume_A3": 9.3, "largest_move_of_the_host_A": 0.07, "guest_Bader_charge_e": -0.67, "segregation_energy_eV": -0.93}}, {"form": "interstitial, 0.2 Å from the plane", "such_places_per_nm2": 1.02, "r²SCAN": {"nearest_site_of_the_clean_cell_A": 1.91, "guest_to_neighbours_A": {"Mo": [1.94, 1.99, 2.04], "Ti": [1.97, 2.23], "N": [2.55]}, "guest_Voronoi_volume_A3": 9.1, "largest_move_of_the_host_A": 0.08, "guest_Bader_charge_e": -0.58, "segregation_energy_eV": -0.91}}], "lowest_form": {"segregation_energy_eV": {"r²SCAN": -1.05, "PBEsol": -1.05, "RPBE": -0.97}, "agreement": "The methods agree on the sign. In r²SCAN, PBEsol and RPBE the interface binds the guest. They span 0.08 eV, or 8% of the largest."}, "cohesion": {"method": "The cell is parted between its two materials by 13 Å of vacuum, with a dipole correction, and relaxed. The change in the work of separation is the guest's energy on the faces less that in its lowest form at the interface (Rice and Wang's measure), so a positive one strengthens it and a negative one embrittles it. This is ideal brittle parting, with no plasticity, and it matters only as far as the guest gathers there. r²SCAN relaxed 3 of the potential's forms on the faces. The two materials stay joined at the cell's second interface.", "lab_check": "This sort missed its lab check, of the sign of a guest's effect on adhesion. With the guest in the lowest form that counted on either face, r²SCAN (in some cases r²SCAN+rVV10) had the right sign in 12 of 13 cases where it lowers a measured adhesion, and in 6 of 11 where it raises one (3 of 11 before we found values on oxides' faces unsound, and stopped counting them). With the guest kept on the wire's face those were 9 of 13 and 9 of 11. Most of the measurements are loose, and a bare face can be far more reactive than a real one.", "doubts": ["Some of these results are doubtful; see the notes after them."], "with_the_guest_on_the_face_of_the_wire": {"form": "added, 1.1 Å beyond the outermost plane of the face of Mo", "r²SCAN": {"guest_to_neighbours_A": {"Mo": [1.94, 2.02, 2.02]}, "largest_move_of_the_host_A": 0.05, "guest_Bader_charge_e": -0.5, "change_in_work_function_eV": 0.0, "segregation_energy_eV": -1.39}, "change_in_work_of_separation_eV_per_guest": {"r²SCAN": -0.34, "PBEsol": -0.29, "RPBE": -0.35}, "at_this_coverage": {"r²SCAN": {"J_m2": -0.06, "percent_of_the_clean_work": -1.1}}, "agreement": "The methods agree on the sign. In r²SCAN, PBEsol and RPBE it lowers the work of this parting, which isn't the easiest. They span 0.06 eV, or 17% of the largest."}, "with_the_guest_on_the_face_of_the_other_material": {"form": "added, 1.0 Å beyond the outermost plane of the face of TiN", "r²SCAN": {"guest_to_neighbours_A": {"Ti": [1.97, 1.97, 1.97], "N": [2.71, 2.75, 2.76]}, "largest_move_of_the_host_A": 0.01, "guest_Bader_charge_e": -0.73, "change_in_work_function_eV": -0.02, "segregation_energy_eV": -1.93}, "change_in_work_of_separation_eV_per_guest": {"r²SCAN": -0.89, "PBEsol": -0.84, "RPBE": -0.9}, "at_this_coverage": {"r²SCAN": {"J_m2": -0.15, "percent_of_the_clean_work": -2.9}}, "agreement": "The methods agree on the sign. In r²SCAN, PBEsol and RPBE it lowers the work of separation of the interface. They span 0.06 eV, or 7% of the largest."}, "notes_on_the_results": {"doubts": ["In r²SCAN, PBEsol and RPBE, on the faces, the cell without the guest is magnetic, and the guest can change its moments."]}}, "structure": {"about": "The lowest form at the interface, relaxed in r²SCAN, in Å, from the guest outwards. The interface is normal to z.", "cell": [[7.276, 2.573, 0.0], [-1.819, 12.863, 0.0], [1.408, 1.398, 23.122]], "atoms": "H 0.00 0.00 0.00; Ti -0.05 1.69 1.03; Mo -1.37 0.42 -1.38; Ti -1.44 -0.89 1.06; Mo 1.38 0.41 -1.39; Ti 1.55 -0.88 1.06; Mo -0.55 -2.22 -1.34; N -1.47 0.85 2.22; N 1.48 0.85 2.22; N 0.10 -1.72 2.22; Mo 0.48 2.98 -1.33; Mo 2.18 -2.22 -1.33; Ti 0.04 -0.01 3.42; Ti 2.88 1.69 1.03; Ti -2.97 1.71 1.01; Ti 0.24 -3.43 1.04; Mo 0.41 -0.91 -3.59; Mo -2.27 2.97 -1.31; Mo -0.49 1.67 -3.56; N -2.86 -1.72 2.22; N -0.04 3.43 2.21; Mo -3.23 -2.19 -1.35; N 3.07 -1.71 2.21; Mo -2.31 -0.91 -3.58; Ti -1.33 -2.57 3.42; Ti -2.90 -0.01 3.42; Ti 1.44 2.57 3.41; Ti -2.74 -3.44 1.04; Ti -1.49 2.57 3.41; Mo 2.24 1.67 -3.56; Ti 2.99 0.00 3.42; Ti 1.62 -2.57 3.42; Mo 3.21 2.98 -1.34; Ti 1.41 4.28 1.01; Ti -1.48 4.29 1.01; Ti 3.20 -3.42 1.03; Mo 3.13 -0.91 -3.59; N -1.24 -4.27 2.20; N -1.41 -0.86 4.68; N 0.00 1.71 4.68; N 2.88 3.42 2.22; N 1.54 -0.86 4.68; Mo 0.34 -4.81 -1.33; N -2.95 3.43 2.21; Mo -3.22 1.67 -3.54; N 1.71 -4.27 2.19; Mo 1.30 -3.49 -3.56; Mo -1.42 -3.48 -3.57; Mo -2.39 -4.81 -1.33; Mo 1.33 4.24 -3.53; Mo -0.52 5.51 -1.31; Mo -1.41 4.23 -3.53; N -2.92 1.71 4.67; N 2.93 1.71 4.68; N 0.16 -3.43 4.68; Mo 3.07 -4.81 -1.33; Mo 1.31 0.38 -5.79; Mo -1.41 0.38 -5.78; Mo 2.24 5.52 -1.31; Ti -1.43 0.85 5.94; Ti 0.23 -5.13 3.42; Ti -0.07 5.15 3.41; Ti 1.50 0.84 5.94; Ti 0.09 -1.74 5.93; Ti -1.12 -6.00 1.02; Mo -0.50 -2.20 -5.79; Ti 1.80 -6.00 1.01; Mo 4.03 -3.49 -3.55; N -2.79 -3.44 4.68; Mo 0.41 2.95 -5.77; N 1.43 4.29 4.67; N -1.50 4.29 4.67; Mo -3.28 5.49 -1.32; N 1.41 6.01 2.20; Mo 2.23 -2.20 -5.78; N 3.11 -3.43 4.67; N -1.52 6.02 2.20; Ti -2.71 -5.13 3.42; Ti 2.86 5.15 3.41; Ti -2.84 -1.73 5.93; Ti 0.00 3.43 5.94; Ti -3.00 5.15 3.41; Mo -2.32 2.95 -5.76; Ti 3.03 -1.74 5.93; Mo -4.14 4.23 -3.52; Ti 3.17 -5.13 3.41; Mo -3.23 -2.20 -5.79; Mo -0.52 -6.06 -3.53; Mo -4.14 0.37 -5.78; N 0.02 -0.02 7.14; Mo 2.22 -6.06 -3.53; Ti -1.30 -4.31 5.93; Ti 2.92 3.42 5.94; Ti -2.94 3.43 5.94; Mo 0.41 -4.77 -5.77; Ti 1.65 -4.30 5.93; Ti 2.89 6.86 1.01; N -2.63 -6.84 2.20; N -1.22 -6.01 4.67; N -2.90 -0.01 7.14; N -1.46 2.57 7.13; N 1.46 2.57 7.13; N 2.95 -0.02 7.15; N -1.39 -2.60 7.15; N 1.56 -2.60 7.15; Mo -2.32 -4.78 -5.78; Mo -0.51 5.52 -5.76; Mo 0.41 -0.92 -8.02; Mo 3.13 -4.77 -5.77; Mo -0.51 1.66 -8.01; Mo 2.22 5.52 -5.76; N -0.09 6.86 4.66; Mo -2.32 -0.92 -8.02; Mo 2.22 1.66 -8.02; Ti 1.45 -0.87 8.33; Ti 0.00 1.71 8.34; Ti -1.47 -0.87 8.34; Ti 1.40 6.00 5.93; Ti -1.54 6.00 5.93; Ti 4.60 -4.29 5.93; Mo 3.14 -0.92 -8.02; N 2.84 6.86 4.67; Mo -3.24 1.66 -8.01; N -0.03 5.15 7.13; N 0.21 -5.16 7.14; Mo 1.31 -3.49 -8.01; N 4.52 -2.59 7.14; Mo -1.41 -3.49 -8.01; Ti 2.90 1.71 8.34; Ti -2.90 1.72 8.33; Ti 0.07 -3.44 8.31; Mo 1.31 4.23 -8.00; Mo -1.41 4.23 -8.00; N 2.90 5.15 7.13; N -2.97 5.15 7.13; N 3.17 -5.15 7.13; Mo -1.42 -7.35 -5.76; Ti 4.39 -0.87 8.32; Ti -1.45 4.30 8.32; Ti 1.48 4.29 8.33; Ti 3.05 -3.43 8.31; Mo -4.14 4.23 -7.99; Mo -0.50 -6.06 -8.00; Mo 2.23 -6.06 -7.99; Ti -1.25 -5.99 8.30; Mo 1.31 0.37 -10.25; Mo -1.42 0.37 -10.25; Mo -0.49 -2.20 -10.25; Mo -3.23 -6.06 -8.00; Mo 0.39 2.93 -10.23; Mo -0.91 0.49 10.65; Mo 2.24 -2.20 -10.24; Ti -0.08 6.88 8.31; Mo 1.85 0.50 10.66; Mo 0.06 -2.05 10.68; Mo -2.34 2.93 -10.22; Mo -3.23 -2.20 -10.25; Mo -4.15 0.37 -10.25; Mo 0.84 3.03 10.66; Ti 2.88 6.88 8.31; Mo -2.68 -2.06 10.67; Mo 2.79 -2.06 10.68; Mo -1.91 3.02 10.67; Mo 0.42 -4.78 -10.21; Mo -2.30 -4.78 -10.23; Mo -0.52 5.51 -10.20; Mo 3.60 3.04 10.65; Mo 0.95 -4.66 10.67; Mo 3.14 -4.78 -10.20; Mo -1.77 -4.64 10.67; Mo 2.21 5.51 -10.21; Mo -0.06 5.59 10.71; Mo 3.66 -4.67 10.68; Mo 2.64 5.59 10.69; Mo -2.75 5.60 10.71; Mo -1.42 -7.35 -10.19"}, "run_times": ["relaxations with the learned potential PET-MAD, which propose the guest's sites, 3 runs (128 to 175 atoms): 63 to 239 s each on 16 vCPUs (AMD EPYC, Intel Xeon).", "r²SCAN relaxation, 17 runs (128 to 176 atoms): 151 to 1,096 s each on 8 vCPUs (AMD EPYC).", "r²SCAN single point, with a search for lower electronic states, in the DFT code, 12 runs (128 to 176 atoms): 35 to 84 s each on one H200.", "PBEsol stresses of the perfect crystal, for its lattice, in the DFT code (1 atoms): 5 s on 16 vCPUs (AMD EPYC).", "PBEsol single point, with a search for lower electronic states, in the DFT code, 4 runs (129 to 176 atoms): 26 to 47 s each on one H200.", "PBEsol single point, with a search for lower electronic states, in the DFT code (128 atoms): 269 s on 16 vCPUs (AMD EPYC).", "RPBE stresses of the perfect crystal, for its lattice, in the DFT code (1 atoms): 4 s on 16 vCPUs (AMD EPYC).", "RPBE single point, with a search for lower electronic states, in the DFT code, 5 runs (129 to 176 atoms): 21 to 46 s each on one H200.", "RPBE single point, with a search for lower electronic states, in the DFT code (128 atoms): 164 s on 16 vCPUs (AMD EPYC).", "PBEsol single point, with a search for lower electronic states, in the DFT code, 2 runs (175 atoms): 31 to 40 s each on one H100.", "RPBE single point, with a search for lower electronic states, in the DFT code (175 atoms): 31 s on one H100.", "r²SCAN relaxation, 5 runs (175 to 176 atoms): 33 to 43 s each on one H200."]}